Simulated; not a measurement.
{"formula": "La3ONS2", "space_group": "C2/m", "property": "point defect", "of": {"defect": "O on S's site", "site": ["S", "4i", 0.2108, 0, 0.1552]}, "method": {"name": "HSE06 supercell at one k-point, with the atoms held where r²SCAN left them after a search in PBEsol, and corrected for its size", "program": "VASP 6.6.1, with our DFT code for the band gap and the permittivities, and pydefect 0.10.1 for the correction"}, "notes": ["An electron that might trap itself beside it wasn't sought. Only the nearest neighbours are listed, so longer bonds may be left out.", "The remaining notes are on the crystal's structure and ground state.", "The gap in r²SCAN is typically 20 to 30% too narrow, by our tests."], "caution": "Some of these results are doubtful; see the notes after them.", "values": {"host_band_gap_eV": 2.93, "stable_charges": null, "transition_levels": [{"charges": "+1/0", "above_valence_band_eV": null, "below_conduction_band_eV": null}]}, "structure": {"cell": {"a": 15.88, "b": 4.091, "c": 10.07, "beta": 97.78}, "sites": [["La", "4i", 0.0447, 0, 0.2696], ["La", "4i", 0.2014, 0, 0.6706], ["La", "4i", 0.3854, 0, 0.0481], ["O", "4i", 0.4663, 0, 0.8565], ["N", "4i", 0.1013, 0, 0.8105], ["S", "4i", 0.2108, 0, 0.1552], ["S", "4i", 0.369, 0, 0.5235]], "relaxed_in": "r²SCAN", "starting_structure": "a calculated one, made by putting other elements into a structure from the Materials Project or the Crystallography Open Database and relaxing it with the learned potential PET-OMat"}, "ground_state": {"method": "r²SCAN", "program": "our DFT code", "energy_above_hull_meV_per_atom": 4, "magnetic_order": "none"}, "notes_on_the_results": {"notes": ["Charges from +2 to −2 were calculated, in a supercell of 56 atoms whose images lie 10.0 Å apart. There, at one mean-value k-point, away from Γ, VASP relaxed 17 defect structures with PBEsol, and then, with r²SCAN, the best at each charge that the defect held. A relaxation stops, often at its first step in the second functional, once it is predicted to gain under 4 meV more in the first or 8 meV in the second, and that gain is counted. One that runs out of steps may have up to 50 meV left. The size correction (after Kumagai and Oba) uses a static permittivity of 15.0 to 19.7 by axis. Of two sites it is on the one that is lowest at a charge of 0, by 0.18 eV in PBEsol. Its other charges were started only there, and on another site its levels may differ.", "VASP then ran HSE06 on two of the defect's structures and on the perfect cell, with the atoms held. Those are the states that were stable in r²SCAN or might become so, and the hybrid hasn't tested any other charge. The valence-band top is the perfect cell's highest level, moved by r²SCAN's step from its k-point to the true top, and the gap of 2.9 eV is HSE06's by our DFT code.", "The study in r²SCAN has these doubts. A hole traps itself beside it by 0.40 eV, and in the perfect crystal by 0.29 eV, so the defect hardly binds it, and the energy and levels at a charge of +1 aren't counted. The hybrid ran only on its structures, so a level beside a charge of +1 isn't settled here either.", "As the Fermi level rises through the gap, the defect's charge seems to go from +1 to 0. (+1/0) isn't settled, and came out 0.44 eV above the valence-band top and 2.48 eV below the conduction-band bottom. No negative state was found to be stable in the gap.", "Counting from the valence-band top, the study from r²SCAN's energies, in the same gap, has (+1/0) at 0.40 eV. That study's energy at a charge of +1 isn't plain r²SCAN's, whose self-interaction tends to spread a carrier. The trapped hole's energy is taken from its orbital, as calculated in the same structure without that carrier. Not all of that study's levels are settled.", "At a charge of 0, it has 4 La at 2.33 to 3.27 Å and 2 O at 3.58 Å, where S had 6 La at 2.92 to 3.14 Å and 2 O at 3.47 Å (of which 2 La are now 3.69 Å away), and lies 0.6 Å off the site. At a charge of +1, with one unpaired electron and 69% of the atoms' spin on one N, it has 3 La at 2.38 to 2.48 Å and 2 O at 3.48 Å, where S had 6 La at 2.92 to 3.14 Å and 2 O at 3.47 Å (of which 3 La are now 3.48 to 3.71 Å away), and lies 0.7 Å off the site.", "With self-interaction taken out, the study in r²SCAN traps a hole 0.40 eV from the valence-band top, at a charge of +1. Methods can differ by half an eV or more on such a carrier, even on one structure.", "Much of the conduction-band bottom lies on La, whose 4f levels r²SCAN misplaces, so the defect's levels are less sure than usual.", "HSE06 often makes so wide a gap too narrow, by a few tenths of an eV or, in the widest, by over 2 eV, so levels may lie further from one edge or both than is given, and one just inside the true gap may be missed."], "on_the_method": {"known_error": "This sort of defect wasn't checked systematically, but donors' levels deeper than 0.1 eV were 0.3 eV from measured ones on average, and anion vacancies' 0.5 eV."}}, "run_times": {"this_property": ["Our DFT code, r²SCAN single point (14 atoms, 36 k-points): 15 s on 4 vCPUs (Intel Xeon).", "Our DFT code, HSE06 single point with band energies (14 atoms, 36 k-points, bands at 3 k-points): 3.4 min on 16 vCPUs (Intel Xeon).", "Our DFT code, r²SCAN single point with band energies (14 atoms, 60 k-points, bands at 4 k-points): 25 s on 4 vCPUs (Intel Xeon).", "Our DFT code, r²SCAN DFPT Γ-point phonons, permittivity and Born charges with their ground state (14 atoms, 60 k-points, further k-points of its own for the field's response): 52 s on 16 vCPUs (AMD EPYC).", "pydefect, finite-size charge corrections, 21 runs: 2 to 7 s each on 4 vCPUs, summing to 65 s.", "Its runs, timed or not, include those on the perfect crystal, and the semilocal search for the defect's structures."]}}